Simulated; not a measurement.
{"what": "The least recoil energy that knocks Hf off a surface, as in sputtering and in the ion step of plasma atomic layer etching", "surface": "bare amorphous HfO₂, then modified (added HCl: 3 in the cell, or 2.5 per nm²)", "kick": "It's given to the Hf atom, along the outward normal.", "series": "Other records change the material, its ending, the modifier, its coverage, the kicked atoms or the angle.", "method": "Born–Oppenheimer molecular dynamics in plane-wave PAW DFT, with r²SCAN in VASP, a cutoff of 400 eV and no dipole correction. It has Γ alone, Gaussian smearing of 0.08 eV, whose free energy it follows, and the PAW files Cl, H, Hf_pv and O.", "search": "The kicked atoms are given one common velocity, and the rest start still, at 0 K. Velocity Verlet moves them on VASP's forces, with no thermostat and a time step that keeps each move under about 0.1 Å. As bonds stretch, the electrons are solved again from spin-polarised starts, and a lower state is taken. A trial near the threshold then goes back to about where that state became the lower. The energy that it still gains is added to the outward motion of the kicked atoms and their ligands. A trial ends once the leading atom has turned back, or has come clear, with whatever it carries, by 2.5 Å more than the covalent radii's sum and at least 4 Å, or by 0.8 Å less once it's over the whole slab and pulled by under 0.2 eV/Å. One that does neither in 1.6 ps or 700 steps, or that nears the slab's next image, counts as not leaving. One that is clear counts as leaving if it has energy to spare. That is its kinetic energy along the normal, less the binding that remains and the numerical drift of the total energy, of which a hot molecule, or one with atoms that weren't kicked, is charged only its rise's share. The binding comes from the slab and the fragment calculated apart, each neutral and as it stands. Kicks are tried until one that takes it off and one that doesn't lie within 6%. That assumes that a stronger kick never does less, which can fail where the atom runs into others or can take them with it. Where that seemed likely, a weaker kick was tried too.", "limits": "This is one site and one direction, and counts only the first flight. What leaves is taken to be neutral, and the electrons stay in their lowest state that was found. Their total spin is free to change, which a real flight may be too quick for, and would then cost more. There are no vibrations, which would spread the threshold, and no spin–orbit coupling, which would lower it for a heavy open-shell atom. It isn't the ion energy at which sputtering begins, since an ion passes on only part of its energy, and that has to be turned outwards.", "check_against_measurements": "Three thresholds in r²SCAN were checked against electron-beam damage. A threshold's largest part is the energy to free an atom, which was checked by 24 elements' cohesive energies, without zero-point or spin–orbit terms. In r²SCAN those are a mean of 0.36 eV (6%) off, and the differences between elements 0.51 eV (25%), of which 94% have the right sign. The three thresholds meet the marks that were set beforehand, and those differences miss theirs, of 20%. Neither check has a surface of this sort, so it's unchecked.", "slab": "Hf₂₈Cl₃H₉O₅₉, over 119 Å². The slab was cut from a glass that the learned potential PET-MAD-S 1.6 quenched from the melt, and that r²SCAN+rVV10 relaxed to zero stress. Its lower part is held, and carries three split water molecules. That potential placed the water, and annealed the slab, and r²SCAN+rVV10 then chose among several forms. Of the surface before its modification: This is one patch of 1.2 nm² of one glass, whose sites differ from each other and from other patches'. The modified layer is the lowest, in r²SCAN+rVV10 in our DFT code, of those that learned potentials proposed after 5,541 trial structures. A plasma leaves a layer that is less ordered, and often thicker. Its lattice is r²SCAN+rVV10's, from our DFT code. Its free atoms were relaxed in r²SCAN in VASP, to a largest force of 0.02 eV/Å.", "threshold_in_r²SCAN": {"eV": 18.6, "between_eV": [18.22, 19.06], "found": "as the middle of those two kicks, to within 2.3%", "the_Hf_leaves_just_above_it_as": "HfClO(OH)"}, "the_kicked_atoms": {"about": "In r²SCAN, before the kick. Bonds are judged by distance, up to 1.25 times the covalent radii's sum, but none is counted between a compound's cations, and only one for an H on a non-metal. Bader's charges scatter by about 0.1 e between like atoms.", "kicked_mass_Da": 178.5, "depth_of_the_Hf_under_the_highest_atom_Å": 1.56, "bonds_to_the_rest_Å": {"Hf–O": [1.93, 1.97, 2.09, 2.2, 2.31], "Hf–Cl": [2.77, 3.16]}, "in_the_way": "Going straight, a kicked Hf would pass 2.28 Å from Cl 96. They're 2.76 Å apart at rest, and their covalent radii sum to 2.77. That atom is carried off too.", "Bader_charges_e": {"the_kicked_Hf": 2.57, "mean_of_the_atoms_that_hold_it": {"Cl": -0.69, "O": -1.3}}, "the_slab's_gap_on_these_k_points_eV": 4.24}, "frozen_removal_energy": {"about": "The energy to take the kicked atoms far away with every atom frozen, theirs and the slab's, as single points on the r²SCAN structure. The slab and the free atoms are each neutral, and each the lowest that a few starting spins led to. The other methods start from r²SCAN's electronic states, and only rVV10 has long-range dispersion. Nothing relaxes, so it's more than a desorption energy.", "eV": {"r²SCAN": 23.51, "r²SCAN+rVV10": 23.82, "PBEsol": 23.58, "RPBE": 21.19, "HSE06": 23.67}, "the_methods": "agree that it costs energy", "spread_eV": 2.63, "spread_%_of_r²SCAN's": 11.2, "moments_in_r²SCAN_μB": {"free Hf": 2, "the slab that is left": 4.0}}, "trials_in_r²SCAN": [{"kick_eV": 18.22, "outcome": "the Hf turned back", "after_fs": 341, "steps_calculated": 238, "highest_rise_Å": 4.19, "drift_of_the_total_energy_%_of_the_kick": 4.0}, {"kick_eV": 19.06, "outcome": "HfClO(OH) leaves", "after_fs": 329, "steps_calculated": 223, "highest_rise_Å": 5.7, "binding_that_remains_eV": 0.23, "spare_eV": 0.91, "drift_of_the_total_energy_%_of_the_kick": 3.8}, {"kick_eV": 19.93, "outcome": "HfClO(OH) leaves", "after_fs": 262, "steps_calculated": 177, "highest_rise_Å": 5.59, "kinetic_energy_along_the_normal_eV": 2.93, "binding_that_remains_eV": 0.28, "spare_eV": 2.47, "drift_of_the_total_energy_%_of_the_kick": 2.7}, {"kick_eV": 33.21, "outcome": "HfClO(OH) leaves", "after_fs": 143, "steps_calculated": 117, "highest_rise_Å": 5.8, "kinetic_energy_along_the_normal_eV": 15.74, "binding_that_remains_eV": 0.19, "spare_eV": 15.32, "drift_of_the_total_energy_%_of_the_kick": 1.3}], "the_slowest_flight_that_left": {"about": "In r²SCAN, after the kick of 19.06 eV. The rise, the kinetic energy and the pull are along the normal, for the centre of mass of the kicked atoms with any ligands that hung on them, less any that have broken away. Their moment is that within the PAW spheres, which hold only part of it.", "columns": ["fs", "rise_Å", "kinetic_energy_eV", "the_cell's_potential_energy_eV", "pull_back_eV_per_Å", "moment_μB"], "rows": [[11.8, 0.53, 17.38, 1.43, 5.33, 0.0], [23.8, 1.03, 14.55, 2.91, 5.71, 0.0], [37.3, 1.53, 11.64, 4.66, 5.91, 0.0], [52.3, 2.03, 8.47, 6.46, 6.97, 0.0], [70.3, 2.51, 5.15, 9.28, 6.16, 0.0], [95.8, 3.02, 2.6, 11.95, 3.92, 0.0], [131.8, 3.51, 1.15, 12.18, 1.33, 0.0], [185.8, 4.01, 0.75, 12.57, -0.91, 0.0], [230.8, 4.52, 2.11, 13.69, -1.75, 0.0], [263.33, 5.0, 1.92, 14.23, 0.19, 0.0], [305.67, 5.5, 0.73, 13.15, 1.1, 0.0]], "hardest_pull_eV_per_Å": 7.1, "at_a_rise_of_Å": 2.16, "as_HfClO(OH)_comes_clear": {"angle_from_the_normal_deg": 17, "kinetic_energy_of_its_sideways_motion_eV": 0.13, "kinetic_energy_of_its_rotation_and_vibration_eV": 1.84, "kinetic_energy_of_the_slab_eV": 3.25, "largest_move_of_an_atom_of_the_slab_Å": 3.33}}, "least_energy_of_a_particle_that_could_give_the_kick": {"about": "By the kinematics of one elastic head-on collision, from the r²SCAN threshold. They hold only for one direct hit from behind the atom, as by an electron that has crossed a thin foil, and aren't thresholds for a plasma's ions.", "an_ion_eV": {"He": 217.0, "Ne": 51.1, "Ar": 31.2, "Kr": 21.4, "Xe": 19.1}, "an_electron_keV": 835.0}, "tests_of_the_method": {"The frozen removal energy in r²SCAN on a shifted 2×2 mesh": {"eV": 23.5, "difference_eV": -0.01, "difference_%": 0.0}, "The frozen removal energy in r²SCAN with harder or semicore PAW files at 600 eV": {"eV": 23.32, "difference_eV": -0.18, "difference_%": -0.8}}, "structure": {"about": "In Å, with atoms counted from 0.", "cell": [[11.045, 0.0, 0.0], [-0.301, 10.819, 0.0], [0.0, 0.0, 25.5]], "symbols": ["O", "O", "O", "Hf", "Hf", "O", "O", "O", "Hf", "O", "Hf", "Hf", "O", "O", "O", "O", "O", "Hf", "O", "Hf", "Hf", "O", "O", "O", "O", "O", "O", "Hf", "O", "O", "Hf", "O", "Hf", "Hf", "O", "Hf", "O", "O", "O", "Hf", "O", "H", "H", "O", "H", "H", "O", "H", "H", "O", "Hf", "O", "O", "O", "O", "O", "Hf", "Hf", "O", "O", "Hf", "O", "O", "Hf", "O", "O", "O", "O", "Hf", "O", "Hf", "O", "Hf", "O", "O", "O", "O", "Hf", "O", "Hf", "O", "Hf", "Hf", "O", "O", "O", "O", "Hf", "O", "O", "O", "O", "Hf", "Cl", "Cl", "H", "Cl", "H", "H"], "positions": [[4.261, 1.958, 4.916], [9.528, 8.735, 4.066], [10.165, 4.413, 4.75], [1.026, 4.792, 4.981], [-0.088, 9.996, 4.558], [4.146, 7.474, 2.655], [6.901, 8.256, 4.61], [1.971, 3.436, 3.627], [3.057, 7.979, 4.209], [5.046, 4.194, 6.951], [2.333, 1.742, 4.914], [5.618, 2.347, 6.356], [9.872, 0.572, 5.287], [7.57, 2.533, 5.751], [1.544, 9.102, 3.87], [0.983, 5.385, 6.872], [2.018, 6.307, 4.3], [8.725, 8.243, 5.782], [9.403, 6.454, 6.39], [8.717, 4.309, 6.109], [5.617, 9.168, 6.042], [10.53, 9.066, 6.431], [4.279, 2.08, 8.061], [5.564, 0.263, 6.567], [1.72, 0.124, 5.932], [3.958, 7.954, 6.117], [6.887, 7.56, 6.973], [8.797, 1.012, 6.78], [7.66, 9.826, 6.836], [9.74, 2.813, 7.216], [-0.152, 6.857, 7.828], [7.726, 4.499, 7.956], [0.732, 10.249, 7.7], [0.517, 3.438, 7.92], [1.548, 3.061, 6.13], [6.206, 5.764, 7.69], [1.466, 8.172, 7.661], [6.846, 1.814, 8.203], [5.192, 9.052, 8.168], [3.387, 7.977, 8.179], [6.962, 5.309, 5.578], [6.879, 6.044, 4.958], [6.892, 8.544, 3.691], [1.034, 0.885, 3.479], [0.503, 1.544, 3.021], [2.618, 3.776, 3.006], [4.565, 9.685, 4.312], [4.377, 10.627, 4.22], [3.936, 6.808, 2.0], [4.217, 6.119, 8.329], [4.045, 3.973, 8.832], [9.411, 8.066, 8.847], [9.957, 0.154, 8.23], [10.327, 5.039, 8.615], [5.75, 4.35, 9.939], [2.77, 10.14, 8.541], [5.244, 0.322, 8.66], [7.389, 8.724, 8.765], [0.961, 1.469, 8.336], [3.903, 2.868, 10.851], [7.443, 3.103, 9.628], [-0.043, 3.117, 10.205], [0.474, 6.811, 9.916], [4.825, 4.704, 11.904], [6.779, 6.862, 9.389], [0.427, 9.873, 9.713], [4.352, 0.193, 10.466], [6.72, 10.426, 9.583], [10.737, 1.029, 9.954], [8.375, 4.682, 10.715], [10.358, 5.102, 10.596], [8.826, 1.74, 10.183], [2.24, 10.052, 10.698], [2.104, 3.854, 9.123], [6.435, 1.81, 10.915], [7.922, 8.618, 10.939], [3.03, 8.105, 10.242], [10.176, 8.578, 10.777], [6.19, 6.007, 12.324], [7.607, 6.57, 11.158], [5.587, 3.117, 13.032], [7.594, 11.089, 11.313], [4.768, 1.37, 12.02], [1.538, 1.182, 11.031], [9.576, 10.476, 11.288], [6.214, -0.111, 12.571], [0.938, 4.954, 11.779], [1.871, 3.202, 11.089], [9.596, 6.766, 11.631], [3.318, 5.315, 10.799], [3.078, 10.64, 12.634], [0.999, 8.57, 11.836], [1.97, 6.798, 11.37], [2.751, 2.899, 13.461], [8.219, 12.557, 13.283], [2.475, 10.689, 13.386], [3.374, 6.467, 13.463], [6.549, 3.005, 13.198], [5.886, -0.955, 12.904]], "held_atoms": [0, 1, 2, 3, 4, 5, 6, 7, 8, 9, 10, 11, 12, 13, 14, 15, 16, 17, 18, 19, 20, 21, 22, 23, 24, 25, 26, 27, 28, 29, 30, 31, 32, 33, 34, 35, 36, 37, 38, 39, 40, 41, 42, 43, 44, 45, 46, 47, 48], "kicked_atoms": [63], "direction_of_the_kick": [0, 0, 1], "moves_of_over_0.2_Å_by_the_end_of_the_trial_at_19.06_eV": {"O 52": [-0.21, -0.03, 0.05], "O 54": [-0.03, 0.12, -0.27], "Hf 60": [-0.09, 0.22, 0.05], "O 62": [-0.17, 0.15, -0.07], "Hf 63": [-0.71, 1.14, 5.7], "O 64": [0.29, -0.09, -0.06], "O 66": [-0.01, 0.19, -0.1], "Hf 68": [-0.23, 0.05, -0.05], "Hf 70": [0.13, 0.16, 0.03], "O 74": [0.06, 0.29, 0.49], "O 78": [-1.18, 1.36, 5.26], "O 80": [-1.38, 1.06, 3.23], "O 84": [-0.24, -0.09, -0.22], "O 85": [-0.09, 0.24, 0.19], "O 86": [0.33, 0.17, -0.19], "O 89": [-0.49, 1.87, 2.71], "O 91": [-0.16, 0.14, -0.02], "Hf 92": [0.08, 0.25, 0.45], "Cl 93": [-0.26, -0.27, 0.02], "Cl 94": [0.62, -0.46, 0.1], "H 95": [-0.03, 0.16, -0.12], "Cl 96": [0.46, -0.93, 6.68], "H 97": [-1.86, 0.4, 2.72], "H 98": [0.0, 0.47, 0.56]}}, "run_times": ["r²SCAN relaxation in VASP (99 atoms): 991 s on 16 vCPUs (AMD EPYC).", "single point in VASP (r²SCAN), 9 runs (94 to 99 atoms): 157 to 3,559 s each on 16 vCPUs (AMD EPYC, Intel Xeon).", "single points of a free atom or molecule in VASP, in several spin states (r²SCAN), 5 runs (1 to 5 atoms): 130 to 1,190 s each on 16 vCPUs (AMD EPYC, Intel Xeon).", "a leg of a r²SCAN trajectory in VASP, 15 runs (99 atoms): 992 to 4,863 s each on 16 vCPUs (AMD EPYC, Intel Xeon).", "single points in VASP (r²SCAN, r²SCAN+rVV10, PBEsol, RPBE), 2 runs (98 to 99 atoms): 362 to 1,295 s each on 16 vCPUs (AMD EPYC).", "single points of a free atom or molecule in VASP, in several spin states (r²SCAN, r²SCAN+rVV10, PBEsol, RPBE) (1 atoms): 642 s on 16 vCPUs (AMD EPYC).", "r²SCAN single point in VASP, with Bader's charges by critic2 (99 atoms): 266 s on 16 vCPUs (AMD EPYC).", "single points in VASP (r²SCAN, HSE06), 2 runs (98 to 99 atoms): 1,269 to 4,910 s each on 16 vCPUs (AMD EPYC).", "single points of a free atom or molecule in VASP, in several spin states (r²SCAN, HSE06) (1 atoms): 798 s on 16 vCPUs (Intel Xeon)."]}